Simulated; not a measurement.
{"formula": "Ba2CrNbO6", "space_group": "P6_3/mmc", "property": "surface energy and band edges", "of": {"face": "(1 0 -1 2)", "terminations": ["O (out of 3 O), with Nb (out of NbO) at 0.94 Å, 2 O at 1.52 Å, half a plane of Ba2O2 at 1.84 Å and Ba at 2.07 Å beneath it as cut", "half a plane of Ba2O2, with Ba at 0.23 Å, O at 0.43 Å, Ba at 0.73 Å, O (out of NbO) at 0.88 Å, Cr2O2 at 1.57 Å, Ba at 1.69 Å, 2 O (out of 3 O) at 1.81 Å and Nb at 2.03 Å beneath it as cut"]}, "method": {"name": "r²SCAN+U (U = 1 eV on Cr) on a slab", "program": "dft"}, "notes": ["The cut isn't flat, but goes round some atoms.", "The cut breaks 27.7 Ba–O (2.75 to 3.13 Å), 4.1 Cr–O (2.05 Å) and 2.4 Nb–O (2.06 Å) bonds per nm², for the two new faces together.", "The slab's two sides differ, so its energy and stress are their means, and any pair of numbers is in the order of the terminations.", "With a U, the d or f electrons at a face may have several states, and no other was sought.", "The slab is bare and stoichiometric. A learned potential (PET-OMat) chose its cut.", "The remaining notes are on the crystal's structure and ground state.", "In our tests on oxides, the gap in r²SCAN with a U missed measured ones by 0.5 eV on average, and was about as often too wide as too narrow.", "r²SCAN+U can choose the wrong magnetic order, or give one to a crystal that really has none."], "caution": "Some of these results are doubtful; see the notes after them.", "values": {"mean_surface_energy_J_per_m2": null, "ionisation_energy_eV": null, "electron_affinity_eV": null}, "structure": {"cell": {"a": 5.749, "c": 18.842}, "sites": [["Ba", "2a", 0, 0, 0], ["Ba", "2c", "1/3", "2/3", 0.25], ["Ba", "4f", "1/3", "2/3", 0.6409], ["Cr", "4e", 0, 0, 0.183], ["Nb", "4f", "1/3", "2/3", 0.0644], ["O", "6g", 0.5, 0, 0], ["O", "6h", 0.8496, 0.6992, 0.25], ["O", "12k", 0.1696, 0.3392, 0.1212]], "relaxed_in": "r²SCAN+U (U = 1 eV on Cr)", "starting_structure": "a calculated one from the Materials Project", "slab": {"atoms": 240, "thickness_A": 26.4, "surface_cell": {"a": 5.75, "b": 21.31, "gamma": 90.0}}}, "ground_state": {"method": "r²SCAN+U", "program": "dft", "energy_above_hull_meV_per_atom": 0, "magnetic_order": "antiferromagnetic"}, "notes_on_the_results": {"notes": ["As cut, the slab has an electric field inside, from a polar cut or from charge that passes between its sides, and it wasn't relaxed. Another termination of this face needn't have one. Such a field tilts a slab's levels, and makes its energy depend on its thickness. So its figures are unreliable, and none is given as a value."], "on_the_method": {"known_error": "None applies, since it gives no value."}}, "run_times": {"this_property": ["The learned potential PET-OMat, first guess at the structure, which DFT may not use (80 atoms): 21 s on 4 vCPUs (AMD EPYC).", "The learned potential PET-OMat, screening and relaxations of candidate slabs, 9 runs: from 8 s (at most 96 atoms) to 7.4 min (at most 200 atoms, 4 faces) on 16 vCPUs, summing to 22 min.", "r²SCAN+U relaxation in a fixed cell, 6 runs (spin-polarised, cell with vacuum): from 4.6 min (160 atoms, 2 k-points, 8 steps) to 11 min (240 atoms, 2 k-points, 9 steps) on 16 vCPUs (AMD EPYC), summing to 44 min.", "r²SCAN+U relaxation in a fixed cell, 2 runs (240 atoms, spin-polarised, cell with vacuum): 3.9 min (3 k-points, 5 steps) and 13 min (8 k-points, 9 steps) on 32 vCPUs (AMD EPYC).", "r²SCAN+U single point, 21 runs (spin-polarised): from 27 s (80 atoms, 12 k-points) to 16 min (160 atoms, 12 k-points, cell with vacuum) on 16 vCPUs (AMD EPYC), summing to 2.0 h.", "r²SCAN+U single point, 5 runs (spin-polarised, cell with vacuum): from 8.2 min (240 atoms, 10 k-points) to 57 min (160 atoms, 60 k-points) on 32 vCPUs, summing to 2.6 h.", "r²SCAN+U single point with band energies, 3 runs (spin-polarised): from 21 s (80 atoms, 6 k-points, bands at 1 k-point) to 25 min (240 atoms, 8 k-points, bands at 13 k-points, cell with vacuum) on 16 vCPUs (AMD EPYC), summing to 26 min.", "r²SCAN+U single point with band energies, 3 runs (240 atoms, spin-polarised, cell with vacuum): from 13 min (6 k-points, bands at 9 k-points) to 18 min (10 k-points, bands at 13 k-points) on 32 vCPUs (AMD EPYC), summing to 48 min.", "HSE06 single point with band energies (80 atoms, 6 k-points, bands at 3 k-points, spin-polarised): 1.8 min on 32 vCPUs (AMD EPYC).", "HSE06 single point, 3 runs (160 atoms, 3 k-points, spin-polarised, cell with vacuum): 9.6 to 15 min each on 32 vCPUs (Intel Xeon), summing to 35 min.", "HSE06 single point (160 atoms, 2 k-points, spin-polarised, cell with vacuum): 19 min on 16 vCPUs (AMD EPYC).", "Together these used 200 vCPU-hours.", "These runs were for 7 cuts of its faces together."]}}